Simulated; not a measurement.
{"formula": "Sr4Sn2Se9", "space_group": "Pbam", "property": "electric field gradients and quadrupole couplings", "method": {"name": "r²SCAN+rVV10", "program": "dft", "known_error": "In our tests on 74 crystals, 83 quadrupole couplings of various elements lay typically 10% from the measured ones, and within 25% four times in five, though small ones can be far off."}, "notes": ["The gradients are for atoms at rest. Vzz is the tensor's principal value of largest size. A coupling is the size of eQVzz/h, for the isotope's tabulated quadrupole moment Q (Stone, IAEA, INDC(NDS)-0833, 2021). A site's number counts its element's sites in the structure's order.", "Spin–orbit coupling is left out, which can move the gradients at and beside Sn. In our tests it moved some heavy elements' by next to nothing, and Bi's in Bi₂Se₃ by over half."], "caution": "The crystal's structure or ground state is in some doubt; see the notes after the results.", "values": {"sites": {"Sr1": {"Vzz_1e21_V_per_m2": 1.53, "asymmetry": 0.62, "Vzz_axis": "at 72° to its shortest bond (to Se)", "isotope": "87Sr", "quadrupole_coupling_size_MHz": 11.3, "highest_NQR_line_MHz": 1.82}, "Sr2": {"Vzz_1e21_V_per_m2": 1.21, "asymmetry": 0.63, "Vzz_axis": "at 79° to its shortest bond (to Se)", "isotope": "87Sr", "quadrupole_coupling_size_MHz": 8.89, "highest_NQR_line_MHz": 1.43}, "Sn1": {"Vzz_1e21_V_per_m2": 9.28, "asymmetry": 0.4}, "Sn2": {"Vzz_1e21_V_per_m2": -16.9, "asymmetry": 0.13}, "Se1": {"Vzz_1e21_V_per_m2": -25.1, "asymmetry": 0.32}, "Se2": {"Vzz_1e21_V_per_m2": 58.3, "asymmetry": 0.08}, "Se3": {"Vzz_1e21_V_per_m2": 31.6, "asymmetry": 0.15}, "Se4": {"Vzz_1e21_V_per_m2": 33.5, "asymmetry": 0.03}, "Se5": {"Vzz_1e21_V_per_m2": 58.8, "asymmetry": 0.07}, "Se6": {"Vzz_1e21_V_per_m2": 35.1, "asymmetry": 0.09}, "Se7": {"Vzz_1e21_V_per_m2": 36.6, "asymmetry": 0.06}, "Se8": {"Vzz_1e21_V_per_m2": 28.3, "asymmetry": 0.39}}}, "structure": {"cell": {"a": 12.022, "b": 16.105, "c": 8.594}, "sites": [["Sr", "8i", 0.1133, 0.3273, 0.2477], ["Sr", "8i", 0.2451, 0.5729, 0.2514], ["Sn", "4g", 0.0873, 0.8234, 0], ["Sn", "4h", 0.049, 0.8941, 0.5], ["Se", "4e", 0, 0, 0.273], ["Se", "4g", 0.0399, 0.5692, 0], ["Se", "4g", 0.125, 0.1799, 0], ["Se", "4g", 0.2403, 0.9313, 0], ["Se", "4h", 0.0364, 0.5705, 0.5], ["Se", "4h", 0.1344, 0.1863, 0.5], ["Se", "4h", 0.2447, 0.4269, 0.5], ["Se", "8i", 0.1285, 0.7522, 0.2583]], "relaxed_in": "r²SCAN+rVV10", "starting_structure": "a measured one from the Crystallography Open Database"}, "ground_state": {"method": "r²SCAN+rVV10", "program": "dft", "energy_above_hull_meV_per_atom": 4, "magnetic_order": "none"}, "notes_on_the_results": {"notes": ["The remaining notes are on the crystal's structure and ground state.", "At its size, the gap in r²SCAN+rVV10 is typically 20 to 40% too narrow, by our tests, and can be under half the real one."]}, "run_times": {"this_property": ["r²SCAN+rVV10 single point with electric field gradients (60 atoms, 45 k-points): 1.7 min on 16 vCPUs (Intel Xeon)."]}}